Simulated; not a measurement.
{"formula": "TiPdAgIn", "space_group": "F-43m", "property": "orbital make-up of the electronic states", "method": {"name": "r²SCAN, with Löwdin's projections of the states", "program": "our DFT code", "known_error": "In our tests on 61 crystals, our DFT code and VASP agreed within 0.05 eV on a centre and 1 point on a share nine times in ten, but another choice of orbitals often changes a share by 10 to 60% of itself, and typically moves a centre by 0.1 eV, or by 0.3 for an early metal's d and 0.7 for a metal's p."}, "notes": ["Our DFT code projects the states on free atoms' orbitals, made orthogonal by Löwdin's method, and our own script averages over energy, so counts and shares are approximate.", "A shell's centre is the mean energy of the middle 80% of its filled states, over all its element's atoms, and its marks are the means around their 10% and 90% points. Its count includes its share of the bonds, so a formally empty shell has one too.", "Energies are from the Fermi level, and states are counted down to −12 eV, or −17 for Ti 3d, In 5s and In 5p. A shell may have gaps between its marks, so its centre is a mean and needn't be a level. Weight in a distant band can pull a mark far out, and the centre too.", "Densities of states are of both spins, and are converged to about 5%, except beside narrow peaks and in dips. Those at the Fermi level are averaged over about 0.1 eV, so beside a steep edge they take in its tail.", "The rest of the states lies in shells that aren't named, such as most elements' outer s, or in no orbital, as between the atoms. Most metals' empty p shells aren't projected on, so their neighbours' counts and shares take in part of that weight.", "These states are calculated without spin–orbit coupling, which would split In 5p."], "values": {"filled_shells": {"Ti 3d": {"electrons_per_atom": 2.8, "centre_eV": -1.66, "lower_mark_eV": -5.1, "upper_mark_eV": -0.2}, "Pd 4d": {"electrons_per_atom": 9.3, "centre_eV": -3.41, "lower_mark_eV": -4.7, "upper_mark_eV": -2.2}, "Ag 4d": {"electrons_per_atom": 9.7, "centre_eV": -5.59, "lower_mark_eV": -6.2, "upper_mark_eV": -4.2}, "In 5s": {"electrons_per_atom": 1.2, "centre_eV": -6.53, "lower_mark_eV": -8.3, "upper_mark_eV": -2.1}, "In 5p": {"electrons_per_atom": 2.7, "centre_eV": -3.06, "lower_mark_eV": -6.1, "upper_mark_eV": -0.6}}, "states_at_the_fermi_level_per_eV_per_atom": 0.51, "mean_states_per_eV_per_atom_in_ranges_from_the_fermi_level": {"−1.5 to 0 eV": 0.62, "−0.3 to 0 eV": 0.7, "0 to 0.3 eV": 0.35, "0 to 1.5 eV": 0.98}, "shares_at_the_fermi_level_percent": {"Ti 3d": 68, "In 5p": 12, "Pd 4d": 9, "Ag 4d": 4, "In 5s": 1, "the rest": 7}, "states_at_the_fermi_level_per_eV_per_atom_of_its_element": {"Ti 3d": 1.37, "Pd 4d": 0.18, "Ag 4d": 0.086, "In 5s": 0.015, "In 5p": 0.24}}, "structure": {"cell": {"a": 6.49}, "sites": [["Ti", "4a", 0, 0, 0], ["Pd", "4c", 0.25, 0.25, 0.25], ["Ag", "4d", 0.75, 0.75, 0.75], ["In", "4b", 0.5, 0.5, 0.5]], "relaxed_in": "r²SCAN", "starting_structure": "a calculated one from the Alexandria database"}, "ground_state": {"method": "r²SCAN", "program": "our DFT code", "energy_above_hull_meV_per_atom": 50, "magnetic_order": "none"}, "notes_on_the_results": {"notes": ["Within 1.5 eV of the Fermi level the density of states, per eV and atom and averaged over about 0.1 eV, is highest (2.52) at +0.95 eV. It stays above half of that from +0.78 to +1.18 eV. Within 1.5 eV of the Fermi level it is lowest (0.30) at +0.25 eV."]}, "run_times": {"this_property": ["Our DFT code, r²SCAN single point with density of states (4 atoms, 10×10×10 k-mesh, 18×18×18 k-mesh for the density of states): 14 s on 4 vCPUs (AMD EPYC)."]}}